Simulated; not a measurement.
{"formula": "Au(SeO3)Cl", "space_group": "P-1", "property": "point defect", "of": {"defect": "F on Cl's site", "site": ["Cl", "2i", 0.2719, 0.1992, 0.432]}, "method": {"name": "HSE06 supercell at one k-point, with the atoms held where r²SCAN+rVV10 left them after a search in PBEsol, and corrected for its size", "program": "VASP 6.6.1, with our DFT code for the band gap and the permittivities, and pydefect 0.10.1 for the correction"}, "notes": ["Charges from +2 to −2 were calculated, in a supercell of 72 atoms whose images lie 10.8 Å apart. There, at one mean-value k-point, away from Γ, VASP relaxed 16 defect structures with PBEsol, and then, with r²SCAN+rVV10, the best at each charge that the defect held. A relaxation stops, often at its first step in the second functional, once it is predicted to gain under 4 meV more in the first or 8 meV in the second, and that gain is counted. One that runs out of steps may have up to 50 meV left. The size correction (after Kumagai and Oba) uses a static permittivity of 4.0 to 8.3 by axis. Of two sites it is on the one that is lowest at a charge of 0, by 0.07 eV in PBEsol. Its other charges were started only there, and on another site its levels may differ.", "VASP then ran HSE06 on one of the defect's structures and on the perfect cell, with the atoms held. Those are the states that were stable in r²SCAN or might become so, and the hybrid hasn't tested any other charge. The valence-band top is the perfect cell's highest level, moved by r²SCAN's step from its k-point to the true top, and the gap of 2.8 eV is HSE06's by our DFT code. These values leave out spin–orbit coupling, which hardly changes the ground state's gap.", "An electron that might trap itself beside it wasn't sought. Only the nearest neighbours are listed, so longer bonds may be left out.", "The remaining notes are on the crystal's structure and ground state.", "In our tests on compounds of Rh, Ir, Pd, Pt or Au with oxygen or a halogen, the gap in r²SCAN+rVV10 was typically 30 to 50% narrower than HSE06's, which may itself be too wide."], "caution": "Some of these results are doubtful; see the notes after them.", "structure": {"cell": {"a": 4.171, "b": 9.725, "c": 10.543, "alpha": 80.25, "beta": 87.65, "gamma": 86.92}, "sites": [["Au", "1a", 0, 0, 0], ["Au", "1b", 0, 0, 0.5], ["Au", "2i", 0.003, 0.5801, 0.1864], ["Se", "2i", 0.2212, 0.7134, 0.8982], ["Se", "2i", 0.3072, 0.1337, 0.7263], ["Cl", "2i", 0.2719, 0.1992, 0.432], ["Cl", "2i", 0.357, 0.497, 0.654], ["O", "2i", 0.0288, 0.7628, 0.2457], ["O", "2i", 0.0864, 0.0043, 0.6831], ["O", "2i", 0.0695, 0.3982, 0.1261], ["O", "2i", 0.0886, 0.1706, 0.0699], ["O", "2i", 0.3447, 0.6468, 0.0502], ["O", "2i", 0.3766, 0.0459, 0.8788]], "relaxed_in": "r²SCAN+rVV10", "starting_structure": "a measured one from the Crystallography Open Database"}, "values": {"host_band_gap_eV": 2.75, "stable_charges": [0], "transition_levels": []}, "ground_state": {"method": "r²SCAN+rVV10", "program": "our DFT code", "energy_above_hull_meV_per_atom": 0, "magnetic_order": "none"}, "notes_on_the_results": {"notes": ["The defect is neutral at every Fermi level, with no level found in the gap. No positive state was found to be stable in the gap. No negative state was found to be stable in the gap.", "Counting from the valence-band top, the study from r²SCAN+rVV10's energies, in the same gap, has no level in the gap.", "At a charge of 0, it has 1 Au at 1.98 Å, where Cl had 1 Au at 2.29 Å, and lies 0.5 Å off the site.", "HSE06 often makes so wide a gap too narrow, by a few tenths of an eV or, in the widest, by over 2 eV, so levels may lie further from one edge or both than is given, and one just inside the true gap may be missed."], "on_the_method": {"known_error": "This sort of defect wasn't checked systematically, but donors' levels deeper than 0.1 eV were 0.3 eV from measured ones on average, and anion vacancies' 0.5 eV."}}, "run_times": {"this_property": ["Our DFT code, r²SCAN single point (24 atoms, 24 k-points): 25 s on 4 vCPUs (AMD EPYC).", "Our DFT code, r²SCAN single point (24 atoms, 96 k-points): 20 s on 16 vCPUs (AMD EPYC).", "Our DFT code, r²SCAN single point with band energies, 3 runs (24 atoms, 24 k-points): from 13 s (bands at 30 k-points) to 21 s (bands at 109 k-points) on 16 vCPUs (AMD EPYC), summing to 54 s.", "Our DFT code, HSE06 single point with band energies (24 atoms, 24 k-points, bands at 1 k-point): 4.6 min on 16 vCPUs (Intel Xeon).", "Our DFT code, r²SCAN single point with band energies (24 atoms, 56 k-points, bands at 4 k-points): 14 s on 16 vCPUs (Intel Xeon).", "Our DFT code, r²SCAN DFPT Γ-point phonons, permittivity and Born charges with their ground state (24 atoms, 40 k-points, further k-points of its own for the field's response): 4.0 min on 16 vCPUs (Intel Xeon).", "pydefect, finite-size charge corrections, 15 runs: 2 to 5 s each on 4 vCPUs, summing to 41 s.", "Its runs, timed or not, include those on the perfect crystal, and the semilocal search for the defect's structures."]}}